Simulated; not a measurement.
{"formula": "Ca2MgWN4", "space_group": "Pmn2_1", "property": "band gap", "method": {"name": "HSE06, without phonons or spin–orbit coupling, but for the values that name the coupling", "program": "dft", "known_error": "In our tests on 150 semiconductors to which it gave 1 to 4 eV, HSE06 missed the measured gap by 0.3 eV on average, and was up to about 1 eV too narrow in ionic ones."}, "notes": ["HSE06's band edges were sought on its k-mesh, at points where the ground state's bands lie at or near their edges, and where its own levels pointed to a narrower gap. So a place that symmetry doesn't fix is usually taken from those bands, and is only rough.", "The change that spin–orbit coupling makes to the gap is from HSE06 made self-consistent with it.", "Coordinates of k are in the reciprocal axes of the conventional cell."], "values": {"band_gap_eV": 3.69, "gap_type": "indirect", "valence_top_at": "zone-boundary point k = (0, 0.5, 0)", "conduction_bottom_at": "near k = (0, 0.2, 0)", "least_direct_gap_eV": 3.83, "least_direct_gap_at": "near k = (0, 0.33, 0)", "band_gap_with_spin_orbit_eV": 3.68, "least_direct_gap_with_spin_orbit_eV": 3.82}, "structure": {"cell": {"a": 7.071, "b": 6.418, "c": 5.427}, "sites": [["Ca", "4b", 0.2471, 0.1762, 0], ["Mg", "2a", 0, 0.3476, 0.4828], ["W", "2a", 0, 0.6616, 0.9754], ["N", "2a", 0, 0.3936, 0.104], ["N", "2a", 0, 0.6379, 0.6376], ["N", "4b", 0.2273, 0.8069, 0.0517]], "relaxed_in": "r²SCAN", "starting_structure": "a calculated one from the Alexandria database"}, "ground_state": {"method": "r²SCAN", "program": "dft", "energy_above_hull_meV_per_atom": 35, "band_gap_eV": 2.99, "band_gap_with_spin_orbit_eV": 2.98, "magnetic_order": "none"}, "notes_on_the_results": {"notes": ["At their nearest, the two edges' k-points lie 0.29 Å⁻¹ apart."]}, "run_times": {"this_property": ["HSE06 single point with band energies, 2 runs (16 atoms): 20 s (3×3×3 k-mesh, bands at 2 k-points) and 40 s (54 k-points, bands at 7 k-points) on 16 vCPUs (AMD EPYC).", "HSE06+SOC single point with band energies (16 atoms, 3×3×3 k-mesh, bands at 2 k-points): 2.9 min on 16 vCPUs (AMD EPYC).", "Together these used 62 vCPU-minutes."]}}